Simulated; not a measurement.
{"what": "The least recoil energy that knocks O off a surface, as in sputtering and in the ion step of plasma atomic layer etching", "surface": "fluorinated bixbyite Y₂O₃(111), with 3.1 bridging F per nm²", "kick": "It's given to the O atom, along the outward normal.", "series": "Other records change the material, its ending, the modifier, its coverage, the kicked atoms or the angle.", "method": "Born–Oppenheimer molecular dynamics in plane-wave PAW DFT, with r²SCAN in VASP, a cutoff of 400 eV and no dipole correction. It has Γ alone, Gaussian smearing of 0.08 eV, whose free energy it follows, and the PAW files F, O and Y_sv.", "search": "The kicked atoms are given one common velocity, and the rest start still, at 0 K. Velocity Verlet moves them on VASP's forces, with no thermostat and a time step that keeps each move under about 0.1 Å. As bonds stretch, the electrons are solved again from spin-polarised starts, and a lower state is taken. A trial near the threshold then goes back to about where that state became the lower. The energy that it still gains is added to the outward motion of the kicked atoms and their ligands. A trial ends once the leading atom has turned back, or has come clear, with whatever it carries, by 2.5 Å more than the covalent radii's sum and at least 4 Å, or by 0.8 Å less once it's over the whole slab and pulled by under 0.2 eV/Å. One that does neither in 1.6 ps or 700 steps, or that nears the slab's next image, counts as not leaving. One that is clear counts as leaving if it has energy to spare. That is its kinetic energy along the normal, less the binding that remains and the numerical drift of the total energy, of which a hot molecule, or one with atoms that weren't kicked, is charged only its rise's share. The binding comes from the slab and the fragment calculated apart, each neutral and as it stands. Kicks are tried until one that takes it off and one that doesn't lie within 6%. That assumes that a stronger kick never does less, which can fail where the atom runs into others or can take them with it. Where that seemed likely, a weaker kick was tried too.", "limits": "This is one site and one direction, and counts only the first flight. What leaves is taken to be neutral, and the electrons stay in their lowest state that was found. Their total spin is free to change, which a real flight may be too quick for, and would then cost more. There are no vibrations, which would spread the threshold, and no spin–orbit coupling, which would lower it for a heavy open-shell atom. It isn't the ion energy at which sputtering begins, since an ion passes on only part of its energy, and that has to be turned outwards.", "check_against_measurements": "Three thresholds in r²SCAN were checked against electron-beam damage. A threshold's largest part is the energy to free an atom, which was checked by 24 elements' cohesive energies, without zero-point or spin–orbit terms. In r²SCAN those are a mean of 0.36 eV (6%) off, and the differences between elements 0.51 eV (25%), of which 94% have the right sign. The three thresholds meet the marks that were set beforehand, and those differences miss theirs, of 20%. Neither check has a surface of this sort, so it's unchecked.", "slab": "Y₄₈F₁₂O₆₆, over 194 Å². The slab was cut from the bulk crystal, with 3 trilayers, of which the lowest is held. Some of the top layer's O were each exchanged for two F, at places that were sought with the learned potential PET-MAD and ranked in r²SCAN+rVV10. Its back has the same ending, which is held too. Its lattice is r²SCAN+rVV10's, from our DFT code. Its free atoms were relaxed in r²SCAN in VASP, to a largest force of 0.02 eV/Å.", "threshold_in_r²SCAN": {"eV": 11.7, "between_eV": [11.59, 12.23], "found": "where the spare energy vanishes, by interpolation", "the_O_leaves_just_above_it_as": "O", "ratio_to_the_frozen_removal_energy": 1.19}, "the_kicked_atoms": {"about": "In r²SCAN, before the kick. Bonds are judged by distance, up to 1.25 times the covalent radii's sum, but none is counted between a compound's cations, and only one for an H on a non-metal. Bader's charges scatter by about 0.1 e between like atoms.", "kicked_mass_Da": 16.0, "depth_of_the_O_under_the_highest_atom_Å": 1.78, "bonds_to_the_rest_Å": {"O–Y": [2.23, 2.26, 2.34, 2.36]}, "Bader_charges_e": {"the_kicked_O": -1.47, "mean_of_the_atoms_that_hold_it": {"Y": 2.21}}, "the_slab's_gap_on_these_k_points_eV": 4.38}, "frozen_removal_energy": {"about": "The energy to take the kicked atoms far away with every atom frozen, theirs and the slab's, as single points on the r²SCAN structure. The slab and the free atoms are each neutral, and each the lowest that a few starting spins led to. The other methods start from r²SCAN's electronic states, and only rVV10 has long-range dispersion. Nothing relaxes, so it's more than a desorption energy.", "eV": {"r²SCAN": 9.85, "r²SCAN+rVV10": 9.93, "PBEsol": 10.08, "RPBE": 9.14, "HSE06": 9.45}, "the_methods": "agree that it costs energy", "spread_eV": 0.94, "spread_%_of_r²SCAN's": 9.5, "moments_in_r²SCAN_μB": {"free O": 2, "the slab that is left": 0.0}}, "trials_in_r²SCAN": [{"kick_eV": 11.59, "outcome": "O comes clear, but would fall back", "after_fs": 87, "steps_calculated": 62, "highest_rise_Å": 5.27, "kinetic_energy_along_the_normal_eV": 0.81, "binding_that_remains_eV": 0.87, "spare_eV": -0.16, "gained_by_changes_of_spin_state_eV": 0.05, "drift_of_the_total_energy_%_of_the_kick": 0.8}, {"kick_eV": 12.23, "outcome": "O leaves", "after_fs": 74, "steps_calculated": 62, "highest_rise_Å": 5.2, "kinetic_energy_along_the_normal_eV": 1.6, "binding_that_remains_eV": 0.88, "spare_eV": 0.63, "gained_by_changes_of_spin_state_eV": 0.04, "drift_of_the_total_energy_%_of_the_kick": 0.7}, {"kick_eV": 14.09, "outcome": "O leaves", "after_fs": 57, "steps_calculated": 62, "highest_rise_Å": 5.12, "kinetic_energy_along_the_normal_eV": 3.72, "binding_that_remains_eV": 0.96, "spare_eV": 2.68, "gained_by_changes_of_spin_state_eV": 0.05, "drift_of_the_total_energy_%_of_the_kick": 0.6}], "the_slowest_flight_that_left": {"about": "In r²SCAN, after the kick of 12.23 eV. The rise, the kinetic energy and the pull are along the normal, for the centre of mass of the kicked atoms with any ligands that hung on them, less any that have broken away. Their moment is that within the PAW spheres, which hold only part of it.", "columns": ["fs", "rise_Å", "kinetic_energy_eV", "the_cell's_potential_energy_eV", "pull_back_eV_per_Å", "moment_μB"], "rows": [[4.48, 0.54, 11.59, 0.66, 2.01, 0.0], [9.16, 1.08, 10.18, 2.02, 3.32, 0.0], [13.35, 1.52, 8.5, 3.51, 4.21, 0.0], [19.0, 2.05, 6.2, 5.38, 3.97, 0.37], [25.59, 2.58, 4.51, 6.76, 2.46, 0.67], [31.81, 3.01, 3.63, 7.61, 1.7, 0.75], [40.02, 3.52, 2.92, 8.34, 1.25, 0.94], [49.1, 4.03, 2.35, 8.89, 0.97, 1.01], [59.05, 4.54, 1.94, 9.27, 0.63, 1.09], [69.78, 5.04, 1.67, 9.51, 0.46, 1.16]], "hardest_pull_eV_per_Å": 4.51, "at_a_rise_of_Å": 1.88, "as_O_comes_clear": {"angle_from_the_normal_deg": 23, "kinetic_energy_of_its_sideways_motion_eV": 0.29, "kinetic_energy_of_the_slab_eV": 0.85, "largest_move_of_an_atom_of_the_slab_Å": 0.32}}, "least_energy_of_a_particle_that_could_give_the_kick": {"about": "By the kinematics of one elastic head-on collision, from the r²SCAN threshold. They hold only for one direct hit from behind the atom, as by an electron that has crossed a thin foil, and aren't thresholds for a plasma's ions.", "an_ion_eV": {"He": 18.3, "Ne": 11.9, "Ar": 14.3, "Kr": 21.8, "Xe": 30.3}, "an_electron_keV": 79.3}, "tests_of_the_method": {"The frozen removal energy in r²SCAN on a shifted 2×2 mesh": {"eV": 9.88, "difference_eV": 0.03, "difference_%": 0.3}}, "structure": {"about": "In Å, with atoms counted from 0.", "cell": [[14.966, 0.0, 0.0], [-7.483, 12.961, 0.0], [0.0, 0.0, 22.6]], "symbols": ["F", "F", "F", "F", "F", "F", "O", "O", "O", "O", "O", "O", "O", "O", "O", "Y", "Y", "Y", "Y", "Y", "Y", "Y", "Y", "Y", "Y", "Y", "Y", "Y", "Y", "Y", "Y", "O", "O", "O", "O", "O", "O", "O", "O", "O", "O", "O", "O", "O", "O", "O", "O", "O", "O", "O", "O", "O", "O", "O", "O", "Y", "Y", "Y", "Y", "Y", "Y", "Y", "Y", "Y", "Y", "Y", "Y", "Y", "Y", "Y", "Y", "O", "O", "O", "O", "O", "O", "O", "O", "O", "O", "O", "O", "O", "O", "O", "O", "O", "O", "O", "O", "O", "O", "O", "O", "Y", "Y", "Y", "Y", "Y", "Y", "Y", "Y", "Y", "Y", "Y", "Y", "Y", "Y", "Y", "Y", "O", "O", "O", "O", "O", "O", "O", "O", "O", "F", "F", "F", "F", "F", "F"], "positions": [[12.923, 3.493, 2.0], [4.047, 0.017, 2.001], [5.474, 9.456, 2.006], [1.732, 9.696, 2.212], [-1.782, 9.61, 2.212], [0.049, 6.609, 2.212], [3.622, 6.319, 2.573], [0.197, 12.935, 2.573], [-3.82, 6.661, 2.574], [9.258, 3.16, 2.781], [5.593, 3.358, 2.781], [7.597, 6.435, 2.781], [10.936, 0.109, 2.799], [2.113, 3.43, 2.799], [9.4, 9.412, 2.8], [-1.974, 5.538, 3.064], [-1.698, 11.896, 3.064], [3.67, 8.48, 3.064], [5.602, 5.561, 3.154], [7.346, 2.067, 3.154], [9.499, 5.325, 3.154], [11.31, 2.242, 3.223], [3.773, 2.04, 3.223], [7.366, 8.671, 3.223], [0.0, 8.638, 3.348], [1.764, 5.469, 3.401], [-3.626, 8.694, 3.401], [1.86, 11.75, 3.402], [5.291, 12.004, 3.497], [0.272, 2.369, 3.498], [-5.563, 11.536, 3.499], [13.347, 1.215, 3.743], [1.866, 0.789, 3.745], [7.237, 10.947, 3.746], [-0.263, 4.499, 4.07], [-3.451, 10.934, 4.072], [3.713, 10.479, 4.072], [5.409, 7.783, 4.095], [11.52, 4.381, 4.097], [5.519, 0.789, 4.097], [1.77, 7.746, 4.28], [-0.112, 10.617, 4.281], [-1.658, 7.552, 4.281], [9.165, 5.408, 5.305], [7.586, 2.315, 5.306], [5.697, 5.23, 5.305], [11.039, 1.946, 5.465], [3.651, 2.423, 5.466], [7.758, 8.583, 5.465], [-4.039, 8.619, 5.626], [2.035, 5.15, 5.625], [2.003, 12.145, 5.626], [-5.749, 11.67, 5.728], [5.5, 12.099, 5.726], [0.248, 2.142, 5.727], [10.99, 4.209, 6.194], [5.636, 1.334, 6.194], [5.823, 7.409, 6.193], [2.117, 0.934, 6.113], [13.096, 1.361, 6.112], [7.236, 10.656, 6.113], [7.483, 4.318, 6.357], [-3.741, 10.794, 6.312], [3.738, 10.8, 6.312], [0.003, 4.319, 6.312], [9.329, 7.307, 6.474], [3.971, 4.422, 6.474], [9.149, 1.224, 6.474], [-2.116, 7.695, 6.52], [0.242, 10.941, 6.519], [1.874, 7.277, 6.52], [-1.741, 9.92, 6.898], [-0.24, 6.488, 6.898], [1.982, 9.505, 6.898], [5.484, 9.46, 7.013], [4.03, 0.014, 7.014], [12.936, 3.477, 7.013], [11.309, 6.213, 7.184], [3.928, 6.683, 7.184], [7.213, 0.056, 7.185], [5.791, 3.22, 7.389], [7.378, 6.332, 7.389], [9.28, 3.4, 7.39], [1.65, 1.093, 8.356], [7.608, 10.981, 8.356], [13.192, 0.876, 8.356], [9.448, 7.85, 8.569], [3.442, 4.253, 8.569], [9.56, 0.849, 8.57], [3.76, 11.123, 8.544], [-4.031, 10.65, 8.545], [0.273, 4.14, 8.544], [0.228, 10.649, 8.86], [-1.856, 7.83, 8.861], [1.628, 7.435, 8.861], [-1.936, 10.042, 9.131], [-0.247, 6.258, 9.131], [2.185, 9.614, 9.132], [5.624, 9.851, 9.228], [-3.863, 12.901, 9.229], [-1.76, 3.16, 9.228], [-7.482, 12.957, 9.289], [0.118, 12.915, 9.427], [-3.763, 6.6, 9.427], [3.646, 6.398, 9.427], [7.624, 6.571, 9.547], [5.461, 3.312, 9.547], [9.365, 3.068, 9.547], [11.306, 0.148, 9.586], [9.182, 9.71, 9.587], [1.963, 3.091, 9.586], [-1.925, 12.168, 9.837], [-2.095, 5.204, 9.836], [4.021, 8.54, 9.837], [9.383, 5.28, 9.911], [7.367, 2.19, 9.911], [5.699, 5.482, 9.911], [3.807, 1.967, 10.09], [7.285, 8.676, 10.09], [11.358, 2.308, 10.09], [-0.054, 2.032, 10.436], [-5.692, 11.985, 10.436], [5.748, 11.893, 10.436], [2.017, 12.07, 10.635], [-3.988, 8.66, 10.638], [1.97, 5.175, 10.635]], "held_atoms": [0, 1, 2, 3, 4, 5, 6, 7, 8, 9, 10, 11, 12, 13, 14, 15, 16, 17, 18, 19, 20, 21, 22, 23, 24, 25, 26, 27, 28, 29, 30, 31, 32, 33, 34, 35, 36, 37, 38, 39, 40, 41, 42], "kicked_atoms": [92], "direction_of_the_kick": [0, 0, 1], "moves_of_over_0.2_Å_by_the_end_of_the_trial_at_12.23_eV": {"O 92": [-0.29, -1.02, 5.2], "Y 95": [-0.07, -0.07, 0.25], "Y 97": [-0.01, -0.06, 0.27], "Y 102": [0.07, 0.11, 0.21], "O 111": [0.1, -0.05, -0.27], "F 123": [-0.02, 0.22, 0.23]}}, "run_times": ["r²SCAN relaxation in VASP (126 atoms): 1,563 s on 32 vCPUs (Intel Xeon).", "single point in VASP (r²SCAN), 7 runs (125 to 126 atoms): 244 to 4,071 s each on 32 vCPUs (AMD EPYC, Intel Xeon).", "single points of a free atom or molecule in VASP, in several spin states (r²SCAN) (1 atoms): 37 s on 16 vCPUs (AMD EPYC).", "a leg of a r²SCAN trajectory in VASP, 15 runs (126 atoms): 2,021 to 5,647 s each on 32 vCPUs (AMD EPYC, Intel Xeon).", "single points in VASP (r²SCAN, r²SCAN+rVV10, PBEsol, RPBE), 2 runs (125 to 126 atoms): 549 to 710 s each on 32 vCPUs (AMD EPYC).", "single points of a free atom or molecule in VASP, in several spin states (r²SCAN, r²SCAN+rVV10, PBEsol, RPBE) (1 atoms): 45 s on 16 vCPUs (AMD EPYC).", "r²SCAN single point in VASP, with Bader's charges by critic2 (126 atoms): 389 s on 32 vCPUs (AMD EPYC).", "single points in VASP (r²SCAN, HSE06), 2 runs (125 to 126 atoms): 1,959 to 2,555 s each on 32 vCPUs (Intel Xeon).", "single points of a free atom or molecule in VASP, in several spin states (r²SCAN, HSE06) (1 atoms): 55 s on 16 vCPUs (AMD EPYC)."]}